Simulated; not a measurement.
{"formula": "Y5AlSn2", "space_group": "I4/mcm", "property": "magnetic moments under pressure", "method": {"name": "r²SCAN, from cells of slightly less and more volume with the shape and atoms relaxed, at 0 K", "program": "dft", "known_error": "In our tests of r²SCAN on three strongly magnetic metals, the net moment's fall with pressure was within 12% of the measured one in two of them, but three times too small in YFe₂, and in 29 crystals whose d ln m/d ln V was 1 or more, another meta-GGA found no magnetic order in half, and typically differed by a factor of two in the rest."}, "notes": ["The values leave out spin–orbit coupling."], "caution": "Some of these results are doubtful; see the notes after them.", "structure": {"cell": {"a": 8.053, "c": 14.057}, "sites": [["Y", "4c", 0, 0, 0], ["Y", "16l", 0.1631, 0.6631, 0.1488], ["Al", "4a", 0, 0, 0.25], ["Sn", "8h", 0.3616, 0.8616, 0]], "relaxed_in": "r²SCAN", "starting_structure": "a guess, made by putting other elements into a known structure and scaling its cell"}, "values": {"log_moment_slope_with_log_volume": null, "hydrostatic_bulk_modulus_GPa": 56.6}, "ground_state": {"method": "r²SCAN", "program": "dft", "energy_above_hull_meV_per_atom": 97, "magnetic_order": "ferromagnetic", "kind_of_order_is_decided_in_this_method": false}, "notes_on_the_results": {"notes": ["With 0.5% less and more volume (steps of 0.005 in ln V), and the shape and atoms relaxed, in the same magnetic order, the pressure changes by +0.286 and −0.281 GPa, which is a bulk modulus of 56.6 GPa. Each 1% of volume changes a by 0.28% and c by 0.44%.", "The usual steps of 2%, with a looser tolerance on the forces, were set aside, since their spin densities changed unevenly. That may be the crystal's own response, in which case these results hold only for small changes of volume, or it may be numerical, as where a run ends in a higher electronic state.", "Its elastic constants didn't settle whether the structure is mechanically stable, and these results are for it with its symmetry kept.", "The three cells that give the values were all relaxed in the DFT code. The run times, inputs and messages also cover those of the larger steps.", "The remaining notes are on the crystal's structure and ground state.", "The magnetic order is undecided, since a rougher run with opposed spins, which are slight within the atomic spheres, ended near or below parallel spins and wasn't followed up. DFT often gives a metal weak moments that the real one lacks, so this one's may not be real."]}, "run_times": {"this_property": ["r²SCAN relaxation in a fixed cell, 7 runs (16 atoms, 200 k-points, spin-polarised): from 38 s to 1.9 min (both of those: 3 steps) on 16 vCPUs, summing to 9.3 min.", "r²SCAN relaxation in a fixed cell, 5 runs (16 atoms, 200 k-points, spin-polarised, 2 steps): 2.7 to 4.8 min each on 4 vCPUs (Intel Xeon), summing to 17 min.", "Together these used 3.6 vCPU-hours."]}}